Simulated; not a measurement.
{"title": "Co-reactant's ligand exchange, on α-cristobalite SiO₂(101) with 4.9 single silanols per nm²: first SiH₃(NiPr₂) binds at O–H and loses NiPr₂ as HNiPr₂; and in this step AcOH replaces the grafted group's H with OAc, releasing H₂", "sort": "co-reactant's ligand exchange", "process": "Steps of this sort occur in a co-reactant's half-cycle of atomic layer deposition. These molecules and this surface are one of many combinations that were calculated for comparison, and need not be a working process.", "equation": "O–SiH₃* + AcOH → O–SiH₂(OAc)* + H₂", "notation": "A star marks what is bound to the surface. The atoms before a grafted atom count the surface's hydrogens that its ligands have taken, and it may be bonded to more. NiPr₂ is diisopropylamido.", "surface": "α-cristobalite SiO₂(101) with 4.9 single silanols per nm², carrying the product of O–H* + SiH₃(NiPr₂) → O–SiH₃* + HNiPr₂. Its Si atom is bonded to one O of the face's own", "molecules": ["SiH₃(NiPr₂), (diisopropylamino)silane (DIPAS)", "AcOH, acetic acid", "H₂, hydrogen"], "series": [{"series": "on α-cristobalite SiO₂(101) with 4.9 single silanols per nm²: first SiH₃(NiPr₂) binds at O–H and loses NiPr₂ as HNiPr₂; and in this step HY replaces the grafted group's H with Y, releasing H₂", "what_changes": "the molecule HY", "here": "AcOH"}], "method": {"slab": "The slab was cut from the bulk crystal, with two sheets of tetrahedra. Its lowest layers are held at the bulk's places, and their cut bonds are capped with H. Its top was annealed with the learned potential PET-MAD-S 1.6, and r²SCAN+rVV10 then chose among several forms. The cell has r²SCAN+rVV10's own lattice constants. For this record DFT relaxed all but the 40 held atoms of the slab's 115 (Si₃₃H₁₈O₆₄), in a periodic cell of 12.86 by 12.86 Å at 99° (1.63 nm²) that is 27.5 Å high. Any DFT that went into making the slab beforehand, as for its lattice constants, was done in our DFT code, another plane-wave PAW code.", "dft": "Plane-wave PAW DFT in VASP 6.6.1, with a cutoff of 500 eV, the Γ point alone, Gaussian smearing of 0.01 eV and a dipole correction. Each gas is one molecule in a box, at the same cutoff. The PAW datasets are VASP's C_GW_new, H_GW, O_GW_new and Si, whose projectors are applied in real space on slabs. Structures were converged on r²SCAN+rVV10's own forces, to 0.03 eV/Å unless a doubt says otherwise, by our optimiser, in which a learned potential only chooses the next point. Each energy is then a single point from a fresh start, with its total moment held at a whole number. Where a closed shell on a slab had orbitals that polarise easily, or a narrow gap, a start with opposed moments was tried too, and a triplet if that won, if the gap was narrow or, in r²SCAN+rVV10, if one atom had filled and empty levels close together. A molecule with a small gap was tried at other total moments. Other methods began from r²SCAN+rVV10's moments, and on a slab kept an open shell's total. The lowest state is given, and that search can miss a lower one. The values in HSE06-D3(BJ), rev-vdW-DF2 and RPBE are such single points on r²SCAN+rVV10's structures, and not those methods' own minima or saddles. RPBE has no dispersion term, so can put a state that dispersion binds, as it does a large adsorbed molecule, far too high. Short launches in RPBE start each run, seed its spins, and print the charges of r²SCAN+rVV10's orbitals, which they then hold still. Their energies and forces, of which VASP can warn, aren't used.", "search": "Paths were searched with the potential PET-MAD (PET-MAD-S 1.6, learned from r²SCAN without spin), with D3(BJ) added. From 6 choices of reacting atoms it relaxed 224 poses with the bonds half made, tried to climb from 32 of them to saddles, and drove the bonds from 20 other starts, and found 49 paths, repeats included. The choices were of these sorts: at the grafted Si, with the molecule's hydrogen going straight to the H; at the grafted Si, with the acid's other oxygen binding. A second learned potential made 192 further searches for saddles and relaxed 200 poses of the adsorbed gas. The path that is given began as the second potential's proposal. 10 of the lowest paths were then tried in DFT. The record gives one that runs downhill from the gas if there is one, and otherwise the lowest, preferring those without side reactions. Each saddle has a negative curvature in DFT, and was followed down on both sides. A lower path, or another reaction altogether, may exist. Any barrier between the gas and the path's start wasn't searched for in DFT.", "clusters": "A value “on a cluster” is the slab's in HSE06-D3(BJ), plus the named method's less HSE06-D3(BJ)'s on C2H8O3Si, which is cut from each structure around the reacting atoms, with H on its 1 cut bonds. A gas is its own cluster. Those runs are PySCF's, all-electron and scalar-relativistic (X2C), with density fitting and no counterpoise correction. The functionals are in x2c-TZVPPall with added diffuse functions, and the VV10 and rVV10 terms are evaluated on densities that were converged without them. CCSD(T) is on restricted Hartree–Fock orbitals in x2c-TZVPPall, with a frozen core, and without the empty natural orbitals that MP2 and HSE06 hardly fill. MP2 adds those orbitals and the step to x2c-QZVPPall with diffuse functions, without extrapolating. Whatever the cluster leaves out, such as most of a molecule's binding by dispersion, stays the hybrid's. As a test of the cut, the change from r²SCAN+rVV10 to HSE06-D3(BJ) in the barrier differs by 0.05 eV between cluster and slab, or 4% of that value. In six other cases, ωB97M-V's values on a cluster lay a mean 0.07 eV (6%) from its values on the whole slab in our DFT code, mostly binding more, and 0.19 eV (25%) for one adsorption.", "zero_point_terms": "They are harmonic, from the vibrations of 13 atoms at and around the reacting bonds, with all the others held. Each is for r²SCAN+rVV10's own states, and needn't suit a method whose value is between others. DFT's are from central differences of 0.03 Å, which soften the turning of an X–H, so that a free H₂'s or HF's reads up to about 200i cm⁻¹. "}, "known_errors": ["This sort of step missed our check against measurements. Against 4 measured apparent activation energies, of silanes with silica's OH and of water with Al–CH₃, with zero-point terms added, r²SCAN+rVV10 was off by 0.27 eV on average (31% of their mean size), and too low in 2. On the same structures the error was 0.26 eV (30%) in HSE06-D3(BJ), 0.28 eV (33%) in rev-vdW-DF2, 0.48 eV (56%) in RPBE. Of 5 differences over 0.3 eV between those cases, r²SCAN+rVV10 had the right sign in 3, and was off by 0.45 eV (55%) on average. One reference was measured in supercritical CO₂, and one is our slope through two measured rates. No barrier of a metal precursor, or on a nitride, was checked. As a rough test of energies, one molecule's ligand exchanges in r²SCAN+rVV10 released this share of a whole cycle's measured heat, which includes the film's condensation: 72% for Al₂O₃. These checks, and any counts of repeated searches, are from calculations in our DFT code, another code. On our DFT code's structures for 81 cases, VASP's barriers and energies differed from that code's by a mean 0.016 eV in r²SCAN+rVV10 (1.4% of their mean size), by 0.009 eV or less in HSE06-D3(BJ) and RPBE (under 1%), and by 0.031 eV in rev-vdW-DF2 (3%). In the 38 quickest of 64 cases that were repeated whole, r²SCAN+rVV10's values differed by a median 0.013 eV (1%). But three of those searches ended with another path or site, and had values up to fourfold, or 1.5 eV, apart.", "In 97 random steps of this kind, searched with one potential, a second search with twice the tries found a path more than 0.1 eV lower, or one with no barrier, in 16, where barriers averaged 0.9 eV. Three slower ones hadn't ended, and neither search can find a mechanism that wasn't among its routes.", "In our DFT code, a finer k-mesh moved barriers and reaction energies by under 0.01 eV on average (under 1%), and by 0.17 eV at most.", "Energies are electronic ones, extrapolated to no smearing, with no zero-point, thermal or entropy terms and no spin–orbit coupling. They hold for this slab and coverage, and the slab's size wasn't varied for this case."], "reacting_bonds": {"site_and_mechanism": "at the grafted Si, with the acid's other oxygen binding", "bonds_to_form": ["H123–H115", "Si112–O118"], "bonds_to_break": ["O119–H123", "Si112–H115"]}, "outcome": "One saddle was found on the path.", "values": [{"quantity": "barrier", "definition": "The energy of the saddle less that of the path's start.", "eV": {"r²SCAN+rVV10": 1.02, "CCSD(T) on a cluster": 1.36, "HSE06-D3(BJ)": 1.17, "rev-vdW-DF2": 1.06, "RPBE": 1.36, "ωB97M-V on a cluster": 1.29}, "agreement": "The slab's 3 methods with dispersion span 0.15 eV, or 15% of r²SCAN+rVV10's value.", "zero_point_term_to_add_eV": {"r²SCAN+rVV10": -0.06}}, {"quantity": "saddle's energy from the gas", "definition": "The energy of the saddle less that of the reactants apart. It's negative where the saddle lies below the gas's level.", "eV": {"r²SCAN+rVV10": 0.15, "CCSD(T) on a cluster": 0.51, "HSE06-D3(BJ)": 0.32, "rev-vdW-DF2": 0.24, "RPBE": 1.1, "ωB97M-V on a cluster": 0.44}, "agreement": "The slab's 3 methods with dispersion agree on the sign, and span 0.17 eV, or 113% of r²SCAN+rVV10's value. RPBE, without dispersion, has the same sign as r²SCAN+rVV10.", "zero_point_term_to_add_eV": {"r²SCAN+rVV10": -0.01}}, {"quantity": "reverse barrier", "definition": "The energy of the saddle less that of the path's end.", "eV": {"r²SCAN+rVV10": 1.35, "CCSD(T) on a cluster": 1.7, "HSE06-D3(BJ)": 1.39, "rev-vdW-DF2": 1.37, "RPBE": 1.67, "ωB97M-V on a cluster": 1.59}, "agreement": "The slab's 3 methods with dispersion span 0.04 eV, or 3% of r²SCAN+rVV10's value.", "zero_point_term_to_add_eV": {"r²SCAN+rVV10": 0.14}}, {"quantity": "adsorption energy", "definition": "The energy of the path's start less that of the reactants apart. It's negative where the gas binds, before it reacts. Only places near the reacting sites were searched.", "eV": {"r²SCAN+rVV10": -0.87, "CCSD(T) on a cluster": -0.85, "HSE06-D3(BJ)": -0.85, "rev-vdW-DF2": -0.82, "RPBE": -0.26, "ωB97M-V on a cluster": -0.84}, "agreement": "The slab's 3 methods with dispersion agree on the sign, and span 0.05 eV, or 6% of r²SCAN+rVV10's value. RPBE, without dispersion, has the same sign as r²SCAN+rVV10.", "zero_point_term_to_add_eV": {"r²SCAN+rVV10": 0.04}}, {"quantity": "reaction energy", "definition": "The energy of the products apart less that of the reactants apart. It's negative where the step releases energy. The surface after was relaxed from this path's end, and may not be in its lowest form.", "eV": {"r²SCAN+rVV10": -1.17, "CCSD(T) on a cluster": -1.15, "HSE06-D3(BJ)": -1.02, "rev-vdW-DF2": -1.09, "RPBE": -0.56, "ωB97M-V on a cluster": -1.11}, "agreement": "The slab's 3 methods with dispersion agree on the sign, and span 0.15 eV, or 13% of r²SCAN+rVV10's value. RPBE, without dispersion, has the same sign as r²SCAN+rVV10.", "zero_point_term_to_add_eV": {"r²SCAN+rVV10": -0.19}}, {"quantity": "reaction energy to the lowest product found", "definition": "The same equation's energy, to the lowest product of a separate search over sites and conformers, which a learned potential proposed and DFT relaxed. No path to that product was calculated. This case's series take this value. Its route or site, before it relaxed: at the grafted Si, with the acid's other oxygen binding. In it Si112 is bonded to H113, H114, O98 and O118; O118 is bonded to C117 and Si112; O119 is bonded to C117.", "eV": {"r²SCAN+rVV10": -1.41, "HSE06-D3(BJ)": -1.29, "rev-vdW-DF2": -1.33, "RPBE": -0.76}, "agreement": "The slab's 3 methods with dispersion agree on the sign, and span 0.12 eV, or 9% of r²SCAN+rVV10's value. RPBE, without dispersion, has the same sign as r²SCAN+rVV10."}, {"quantity": "reaction energy before anything leaves", "definition": "The energy of the path's end less that of the reactants apart.", "eV": {"r²SCAN+rVV10": -1.2, "CCSD(T) on a cluster": -1.19, "HSE06-D3(BJ)": -1.06, "rev-vdW-DF2": -1.13, "RPBE": -0.58, "ωB97M-V on a cluster": -1.15}, "agreement": "The slab's 3 methods with dispersion agree on the sign, and span 0.14 eV, or 12% of r²SCAN+rVV10's value. RPBE, without dispersion, has the same sign as r²SCAN+rVV10.", "zero_point_term_to_add_eV": {"r²SCAN+rVV10": -0.15}}, {"quantity": "desorption energy of what leaves", "definition": "The energy of the products apart less that of the path's end. It includes the surface's relaxation afterwards, and no barrier to it was searched for.", "eV": {"r²SCAN+rVV10": 0.03, "CCSD(T) on a cluster": 0.04, "HSE06-D3(BJ)": 0.05, "rev-vdW-DF2": 0.04, "RPBE": 0.01, "ωB97M-V on a cluster": 0.04}, "agreement": "The slab's 3 methods with dispersion agree on the sign, and span 0.02 eV.", "zero_point_term_to_add_eV": {"r²SCAN+rVV10": -0.04}}], "rate_constants": {"about": "log₁₀ of rates in s⁻¹ over one saddle at one site, by harmonic transition-state theory. Each takes its method's energies, and r²SCAN+rVV10's quantum vibrations of the atoms that the zero-point terms cover, with those under 50 cm⁻¹ raised to that. The spread is that of the methods with dispersion. It isn't the whole error, since tunnelling, other paths, anharmonic motion and the other atoms' entropy are left out. None is given where a barrier is too low for the theory, or from a molecule that the method binds by under 3kT. They haven't been checked against measurements, and aren't rates of growth or etching.", "tables": [{"of": "From the gas over the saddle. It's for a free site and an ideal gas at 1 Torr, and holds while adsorbed molecules mostly desorb again. None is given where they would mostly fill the site.", "rates": [{"celsius": 100, "log10_per_second": {"r²SCAN+rVV10": -2.5, "CCSD(T) on a cluster": -7.4, "HSE06-D3(BJ)": -4.8, "rev-vdW-DF2": -3.8, "RPBE": -15.3, "ωB97M-V on a cluster": -6.4}, "spread_in_decades": 4.9}, {"celsius": 200, "log10_per_second": {"r²SCAN+rVV10": -2.1, "CCSD(T) on a cluster": -5.9, "HSE06-D3(BJ)": -3.9, "rev-vdW-DF2": -3.1, "RPBE": -12.2, "ωB97M-V on a cluster": -5.2}, "spread_in_decades": 3.8}, {"celsius": 300, "log10_per_second": {"r²SCAN+rVV10": -1.8, "CCSD(T) on a cluster": -5.0, "HSE06-D3(BJ)": -3.3, "rev-vdW-DF2": -2.6, "RPBE": -10.1, "ωB97M-V on a cluster": -4.4}, "spread_in_decades": 3.2}, {"celsius": 400, "log10_per_second": {"r²SCAN+rVV10": -1.6, "CCSD(T) on a cluster": -4.3, "HSE06-D3(BJ)": -2.9, "rev-vdW-DF2": -2.3, "RPBE": -8.7, "ωB97M-V on a cluster": -3.8}, "spread_in_decades": 2.7}]}, {"of": "From the path's start over the saddle. The molecule can desorb instead, so this doesn't rank gases by how readily they react.", "rates": [{"celsius": 100, "log10_per_second": {"r²SCAN+rVV10": -1.6, "CCSD(T) on a cluster": -6.1, "HSE06-D3(BJ)": -3.6, "rev-vdW-DF2": -2.1, "RPBE": -6.2, "ωB97M-V on a cluster": -5.1}, "spread_in_decades": 4.5}, {"celsius": 200, "log10_per_second": {"r²SCAN+rVV10": 1.1, "CCSD(T) on a cluster": -2.5, "HSE06-D3(BJ)": -0.4, "rev-vdW-DF2": 0.7, "RPBE": -2.5, "ωB97M-V on a cluster": -1.7}, "spread_in_decades": 3.6}, {"celsius": 300, "log10_per_second": {"r²SCAN+rVV10": 2.9, "CCSD(T) on a cluster": -0.1, "HSE06-D3(BJ)": 1.6, "rev-vdW-DF2": 2.5, "RPBE": -0.1, "ωB97M-V on a cluster": 0.5}, "spread_in_decades": 3.0}, {"celsius": 400, "log10_per_second": {"r²SCAN+rVV10": 4.1, "CCSD(T) on a cluster": 1.6, "HSE06-D3(BJ)": 3.0, "rev-vdW-DF2": 3.8, "RPBE": 1.6, "ωB97M-V on a cluster": 2.1}, "spread_in_decades": 2.5}]}]}, "notes": ["HSE06-D3(BJ)'s exact exchange is on VASP's coarser grid (PRECFOCK = Fast). "], "states": {"about": "All of these are r²SCAN+rVV10's, unless a key names another method. An atom's number is its place in the cell, and a bonded neighbour is any atom within about 1.3 times the sum of the covalent radii, which at a saddle can be a mere contact. Energies count from the surface before the step, with any arriving gas far away. An imaginary wavenumber is from DFT's curvature along a direction that the optimiser's model gave, so its size is roughly a lower limit. Stiff vibrations are the harmonic ones above 1300 cm⁻¹, of the atoms around the reacting bonds alone. A slab's gap and edges are those of the whole thin slab at its k-points, surface states and underside included, so they aren't the material's own. Where a molecule has no bound empty level, its LUMO is a state of its box. The dipole is the whole cell's, and is positive where its positive end is on top. Bader's charges are from VASP's smooth valence density, in basins that critic2 found, and in tests lay up to 0.23 e from those of our DFT code (about 6% of Si's, and 10% of H's). ", "in_order": [{"state": "the surface before the step", "is": "a minimum", "lengths_Å": {"Si112–H115": 1.48}, "stiff_vibrations_per_cm": [2196, 2234, 2247], "bonded_neighbours_Å": {"Si112": "H114 1.48, H115 1.48, H113 1.49, O98 1.63", "H115": "Si112 1.48"}, "bader_charges_e": {"Si112": 2.78, "H115": -0.64}, "gap_eV": {"r²SCAN+rVV10": 6.6, "HSE06-D3(BJ)": 7.51}, "band_edges_from_the_vacuum_eV": {"r²SCAN+rVV10": {"highest_filled": -8.12, "lowest_empty": -1.52}, "HSE06-D3(BJ)": {"highest_filled": -8.86, "lowest_empty": -1.35}}, "dipole_e_Å": 0.0}, {"state": "the arriving gas", "is": "a molecule of C₂H₄O₂", "lengths_Å": {"O119–H123": 0.97}, "bonded_neighbours_Å": {"O118": "C117 1.20", "O119": "H123 0.97, C117 1.36", "H123": "O119 0.97"}, "bader_charges_e": {"O118": -1.21, "O119": -1.2, "H123": 0.65}, "homo_lumo_gap_eV": {"r²SCAN+rVV10": 6.02, "HSE06-D3(BJ)": 7.21}}, {"state": "the path's start", "is": "a minimum", "energy_eV": -0.87, "lengths_Å": {"H123–H115": 3.29, "Si112–O118": 3.2, "O119–H123": 0.99, "Si112–H115": 1.48}, "bonded_neighbours_Å": {"Si112": "H114 1.48, H115 1.48, H113 1.48, O98 1.64", "H115": "Si112 1.48", "O118": "C117 1.22", "O119": "H123 0.99, C117 1.32", "H123": "O119 0.99"}, "bader_charges_e": {"Si112": 2.77, "H115": -0.65, "O118": -1.23, "O119": -1.25, "H123": 0.7, "sum over the atoms from the gas": 0.01}, "gap_eV": {"r²SCAN+rVV10": 5.94, "HSE06-D3(BJ)": 7.07}, "dipole_e_Å": 0.12}, {"state": "the saddle", "is": "a saddle", "energy_eV": 0.15, "lengths_Å": {"H123–H115": 1.14, "Si112–O118": 1.89, "O119–H123": 1.09, "Si112–H115": 1.61}, "angles_deg": {"O119–H123–H115": 162, "Si112–H115–H123": 119, "H115–Si112–O118": 85}, "imaginary_wavenumber_per_cm": 266, "bonded_neighbours_Å": {"Si112": "H114 1.48, H113 1.49, H115 1.61, O98 1.70, O118 1.89", "H115": "Si112 1.61", "O118": "C117 1.28, Si112 1.89", "O119": "H123 1.09, C117 1.27", "H123": "O119 1.09"}, "bader_charges_e": {"Si112": 2.85, "H115": -0.62, "O118": -1.33, "O119": -1.19, "H123": 0.57}, "gap_eV": {"r²SCAN+rVV10": 4.41, "HSE06-D3(BJ)": 5.47}, "dipole_e_Å": 0.1}, {"state": "the path's end", "is": "a minimum", "energy_eV": -1.2, "lengths_Å": {"H123–H115": 0.74, "Si112–O118": 1.69, "O119–H123": 2.72, "Si112–H115": 3.83}, "bonded_neighbours_Å": {"Si112": "H113 1.47, H114 1.47, O98 1.63, O118 1.69", "H115": "H123 0.74", "O118": "C117 1.37, Si112 1.69", "O119": "C117 1.20", "H123": "H115 0.74"}, "bader_charges_e": {"Si112": 2.91, "H115": -0.03, "O118": -1.39, "O119": -1.19, "H123": 0.03}, "gap_eV": {"r²SCAN+rVV10": 5.73, "HSE06-D3(BJ)": 6.85}, "dipole_e_Å": -0.2}, {"state": "the surface after the step", "is": "a minimum", "lengths_Å": {"Si112–O118": 1.69}, "bonded_neighbours_Å": {"Si112": "H113 1.47, H114 1.47, O98 1.63, O118 1.69", "O118": "C117 1.37, Si112 1.69", "O119": "C117 1.20"}, "bader_charges_e": {"Si112": 2.91, "O118": -1.39, "O119": -1.19}, "gap_eV": {"r²SCAN+rVV10": 5.71, "HSE06-D3(BJ)": 6.83}, "band_edges_from_the_vacuum_eV": {"r²SCAN+rVV10": {"highest_filled": -7.37, "lowest_empty": -1.67}, "HSE06-D3(BJ)": {"highest_filled": -8.31, "lowest_empty": -1.48}}, "dipole_e_Å": -0.2}, {"state": "the leaving gas", "is": "a molecule of H₂", "lengths_Å": {"H123–H115": 0.74}, "stiff_vibrations_per_cm": [4377], "bonded_neighbours_Å": {"H115": "H123 0.74", "H123": "H115 0.74"}, "bader_charges_e": {"H115": 0.03, "H123": -0.03}, "homo_lumo_gap_eV": {"r²SCAN+rVV10": 10.86, "HSE06-D3(BJ)": 11.46}}]}, "structures": {"about": "Positions in Å of the reacting groups and the atoms that hold them, with the vacuum along +z. The slab is periodic in its plane, so two bonded atoms may be printed a cell apart. The minima and saddles are r²SCAN+rVV10's.", "the path's start": "O98 1.29 11.25 13.84; Si112 1.22 10.84 15.43; H113 0.38 9.63 15.57; H114 0.63 11.95 16.19; H115 2.58 10.54 15.92; C116 3.82 15.70 16.07; C117 3.83 14.24 15.77; O118 2.85 13.59 15.41; O119 5.02 13.68 15.92; H120 4.33 15.88 17.02; H121 2.81 16.08 16.08; H122 4.40 16.21 15.29; H123 4.98 12.76 15.53", "the saddle": "O98 1.34 11.35 13.85; Si112 2.00 11.01 15.38; H113 2.55 9.68 15.00; H114 0.81 11.03 16.25; H115 3.00 10.91 16.64; C116 3.86 14.77 15.60; C117 3.47 13.39 15.97; O118 2.51 12.83 15.34; O119 4.12 12.80 16.89; H120 4.66 15.13 16.25; H121 2.98 15.42 15.66; H122 4.18 14.78 14.56; H123 3.67 11.80 16.90", "the path's end": "O98 1.15 11.19 13.88; Si112 1.80 11.26 15.37; H113 2.83 10.23 15.55; H114 0.71 11.19 16.36; H115 2.35 9.46 18.70; C116 4.05 14.41 16.12; C117 3.38 13.10 16.35; O118 2.44 12.83 15.40; O119 3.58 12.33 17.25; H120 4.79 14.59 16.90; H121 3.31 15.21 16.12; H122 4.53 14.41 15.14; H123 2.72 10.09 18.52"}, "run_times": ["search for the lowest product with the learned potential PET-MAD and D3(BJ), 2 runs (123 to 137 atoms): 507 to 790 s each on 16 vCPUs (AMD EPYC, Intel Xeon).", "first guesses at the step's saddles with the learned potential PET-MAD and D3(BJ), 2 runs (123 to 137 atoms): 354 to 559 s each on 16 vCPUs (AMD EPYC).", "relaxations with a learned potential, and not DFT, 3 runs (115 to 123 atoms): 38 to 58 s each on one shared H100.", "checks of the proposed structures with the learned potential PET-MAD and D3(BJ), 3 runs (123 to 137 atoms): 48 to 364 s each on 8 vCPUs (AMD EPYC, Intel Xeon).", "search for the step's paths with the learned potential PET-MAD and D3(BJ) (123 atoms): 2,248 s on 16 vCPUs (Intel Xeon).", "searches for saddles and their ends with a learned potential, and not DFT, 3 runs (123 atoms): 70 to 148 s each on one shared H100.", "single points of a molecule or a capped cluster in HSE06-D3(BJ), ωB97M-V, r²SCAN+rVV10, in a triple-zeta basis, in PySCF, 7 runs (2 to 14 atoms): 6 to 116 s each on 8 vCPUs (AMD EPYC, Intel Xeon).", "CCSD(T) of a molecule or a capped cluster in a triple-zeta basis, with MP2 in a quadruple-zeta one, in PySCF, 7 runs (2 to 14 atoms): 4 to 184 s each on 8 vCPUs (AMD EPYC, Intel Xeon)."]}